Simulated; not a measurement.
{"material": "amorphous SiO₂/largely crystalline HfO₂ with an oxide layer of 50% Al and 50% Ce, at 10.9×10¹⁴ cations/cm²", "family": "thinner and thicker dipole layers between amorphous silica and largely crystalline hafnia", "design": {"dopant": "Al", "codopant": "Ce", "share": 50, "cations": 12}, "added_cations_1e14_per_cm2": {"Al": 5.44, "Ce": 5.44}, "method": "Learned potentials made this structure. NEP89 quenched the two films, and PET-MAD relaxed them, and then, with every mass set to 25 u, melted the middle of the stack at 5000 K, held it at 3200 K for 4.5 ps, cooled it to 1400 K in 9 ps and then to 100 K, and relaxed it. r²SCAN at 500 eV (PAW, Γ point, dipole correction) then relaxed it for up to 12 steps, towards 0.12 eV/Å. Atoms tagged 0 stayed where the potentials put them, and those tagged 2 moved as one body. The undoped stacks' and crystalline oxides' values were calculated beforehand in the DFT code, with the same PAW files. A threshold shift is the vacuum step of a blank, which is the same stack with a layer of HfO₂, less this stack's. The blank's layer has as many cations as this one. What HSE06 adds to the blank is taken from a blank with eight. No cell was tested for whether bonds still join the silica to the hafnia.", "check_against_measurements": "At this dose the method failed its check. With La, Al and Y, mean shifts from the blank were 0.37 V off, where predicting no shift gives 0.29, though the three came out in the measured order. From the stack with no layer, which wasn't the check's zero, they were 0.20 V off. The measured values were interpolated or scaled from other doses, and the other elements and quantities are unchecked at this one. Measured with Al alone, in other stacks: +40 mV for each 10¹⁴/cm² (Suarez-Segovia et al., IEEE Electron Device Letters), and +0.12 V for 0.56 nm of its oxide (Zheng et al., IEEE Transactions on Electron Devices, 2022). No measured shift was compared for Ce.", "limits": "There is no silicon channel, gate metal or fixed charge, and the layer was put at the interface by hand. The potentials have no explicit long-range electrostatics. PET-MAD's energies favour large dipoles more than r²SCAN's do, so it probably exaggerates differences between layers. The slab's free faces can set its gap. The melt's height is fixed by an assumed volume for each oxide, which the added thickness mostly repeats.", "note": "This is one small glass. Its step scatters from glass to glass by 0.6 to 1.2 V, depending on the layer, so only the mean of many is a prediction. A state's shares are as the DFT code divides it among the atoms, and another division would give other shares.", "zero_of_the_shifts": "The blank only adds HfO₂ to HfO₂, which should shift nothing, yet its vacuum step lies 0.41 ± 0.05 V from that of the stack with no layer, for an unknown cause. So the zero of these shifts is unsure by about that much, and those from the blank were mostly more negative than the measured ones.", "threshold_shift_of_all_cells_V": {"mean": -0.475, "standard_error": 0.065, "cells": 122, "mean_from_the_stack_with_no_layer": -0.058}, "r2SCAN": {"vacuum_step_hafnia_less_silica_eV": -1.964, "slab_gap_eV": 1.3, "highest_filled_state_shares": {"Si": 0.01, "O": 0.95, "Hf": 0.02, "Al": 0.02, "Ce": 0.01}, "lowest_empty_state_shares": {"Si": 0.0, "O": 0.04, "Hf": 0.0, "Al": 0.0, "Ce": 0.95}, "threshold_shift_V": 0.441, "largest_force_left_eV_per_angstrom": 1.201, "dopants": {"Al": {"effective_coordination_number": 4.26, "oxygen_bond_angstrom": 1.803, "share_of_its_oxygens_on_Si": 0.1, "share_of_its_oxygens_on_Hf": 0.67}, "Ce": {"effective_coordination_number": 4.93, "oxygen_bond_angstrom": 2.238, "share_of_its_oxygens_on_Si": 0.3, "share_of_its_oxygens_on_Hf": 0.39}}, "Si_O_Si_bridges": 43, "oxygens_on_one_Si": 10, "O_O_bonds": 0}, "structure_from_the_learned_potentials": {"cell_angstrom": [10.5, 10.5, 30.0], "elements": "Si O O O O O O O O O Si Si O Si O O O O O Si O O Si Si Si O O Si O O O O O Si Si Si Si O O O Si O Si O O Si O Si O O O O O O O Si Si O O Si O Si Si O O Si O O O O O Si Hf Hf O Hf Hf O O O Hf O Hf O O O O O O O O O O O Hf Hf O O O O O O O O O O O Hf O O O Hf O Hf Hf O Hf O O Hf O Hf Hf O O Hf O O Hf O O Hf Hf O Hf O O O Hf O Hf O O Hf O Al Ce O O O O Ce Al Al Ce Ce O Ce O O O O O Al O O O O O O O Ce Al Al O O O", "tags": "010010000000111110100001100110100011110101010110101010110010011000011110111212122212222222211122112221121221121212111212122211122111212111121221111111111111111111111111111111111", "positions_angstrom": [[1.001, 0.464, 6.323], [0.491, 9.084, 10.052], [0.733, 9.462, 5.696], [10.414, 1.648, 5.981], [10.125, 10.38, 12.597], [9.079, 9.995, 8.66], [3.467, 5.588, 7.535], [7.79, 6.24, 5.335], [2.524, 7.428, 5.71], [0.857, 7.606, 7.648], [3.625, 1.691, 6.786], [9.263, 5.832, 5.917], [7.822, 0.971, 12.039], [7.063, 8.129, 11.798], [8.945, 10.325, 15.088], [6.217, 3.158, 12.283], [6.985, 6.432, 11.661], [1.061, 4.887, 7.884], [9.92, 2.551, 12.57], [0.24, 6.236, 8.277], [2.949, 3.075, 7.273], [9.174, 3.035, 8.014], [0.988, 7.881, 6.045], [8.268, 5.798, 10.874], [2.618, 3.84, 11.367], [4.939, 6.402, 5.386], [7.831, 2.153, 5.956], [10.229, 4.119, 12.729], [0.607, 6.418, 9.848], [4.55, 7.909, 7.467], [5.315, 1.432, 10.585], [6.599, 3.22, 8.014], [0.977, 0.293, 7.928], [2.572, 4.368, 8.147], [6.692, 1.954, 11.34], [0.019, 10.425, 9.246], [0.015, 7.69, 10.703], [7.345, 9.113, 10.528], [10.41, 6.859, 5.325], [3.073, 7.668, 11.324], [3.802, 6.824, 6.502], [7.768, 2.442, 10.222], [9.294, 2.764, 6.391], [7.944, 4.907, 9.581], [5.089, 1.95, 6.119], [4.46, 8.218, 10.761], [2.665, 3.868, 9.727], [7.906, 3.385, 8.991], [1.179, 4.453, 11.971], [3.947, 0.714, 8.02], [7.934, 8.434, 13.088], [9.305, 6.053, 7.542], [10.205, 1.094, 10.344], [6.349, 5.993, 7.496], [3.655, 4.96, 11.877], [3.082, 2.298, 13.856], [7.565, 9.588, 8.99], [6.233, 4.165, 5.56], [6.586, 1.601, 16.432], [6.339, 5.727, 5.89], [6.504, 0.295, 8.765], [4.966, 0.437, 9.31], [9.485, 1.135, 11.866], [2.498, 0.951, 5.875], [7.126, 8.416, 7.971], [6.422, 2.822, 6.427], [9.533, 4.225, 5.665], [9.11, 4.92, 11.89], [5.371, 7.263, 9.747], [5.457, 8.42, 12.101], [4.303, 9.626, 9.98], [5.906, 7.376, 8.202], [1.971, 2.966, 20.594], [8.968, 2.88, 20.429], [1.719, 6.169, 15.446], [9.019, 7.051, 24.246], [5.64, 7.982, 20.563], [2.015, 8.305, 22.662], [2.023, 4.193, 18.983], [2.018, 0.33, 22.857], [3.768, 9.717, 23.146], [5.517, 8.305, 22.664], [9.722, 8.994, 13.93], [0.271, 5.901, 24.67], [3.768, 3.094, 24.617], [9.018, 5.578, 22.86], [0.268, 8.341, 24.619], [5.516, 3.055, 22.661], [7.264, 3.093, 24.616], [7.267, 8.344, 24.622], [3.769, 0.654, 24.67], [2.09, 9.752, 19.074], [3.837, 9.457, 20.984], [2.141, 6.802, 18.525], [3.768, 4.466, 23.146], [0.268, 9.716, 23.148], [3.768, 4.207, 21.001], [1.316, 1.591, 17.652], [0.268, 3.093, 24.615], [7.267, 0.654, 24.675], [2.018, 3.056, 22.661], [7.23, 9.453, 21.006], [0.203, 4.25, 20.886], [3.768, 5.903, 24.673], [3.739, 6.977, 20.618], [9.017, 8.305, 22.664], [5.52, 0.33, 22.856], [0.234, 0.335, 18.984], [4.124, 2.563, 16.649], [5.517, 5.58, 22.857], [5.757, 6.347, 19.228], [7.267, 9.716, 23.15], [0.395, 9.456, 21.034], [2.019, 7.05, 24.244], [5.503, 2.68, 20.552], [9.448, 7.181, 18.531], [7.345, 0.124, 19.295], [9.017, 0.329, 22.861], [3.508, 8.175, 16.185], [5.518, 1.801, 24.244], [7.558, 6.935, 20.743], [9.018, 1.802, 24.246], [5.517, 7.051, 24.246], [7.266, 5.904, 24.67], [7.328, 1.682, 20.8], [4.016, 0.048, 19.117], [7.777, 9.524, 17.334], [0.268, 0.654, 24.671], [2.019, 1.803, 24.244], [8.707, 4.612, 19.191], [9.149, 9.599, 19.324], [2.068, 8.222, 20.466], [7.266, 4.467, 23.146], [8.924, 1.552, 18.842], [0.269, 4.467, 23.145], [3.982, 6.618, 13.84], [7.113, 4.175, 21.052], [0.438, 6.913, 20.596], [9.244, 8.081, 20.566], [2.021, 5.581, 22.854], [0.15, 5.537, 19.035], [3.764, 8.344, 24.616], [9.017, 3.055, 22.662], [3.853, 5.449, 19.281], [9.586, 7.447, 15.699], [10.466, 5.883, 15.604], [5.47, 4.861, 13.352], [8.949, 7.235, 10.466], [0.18, 9.587, 17.237], [3.538, 1.705, 20.307], [0.375, 1.747, 20.484], [2.06, 3.415, 16.656], [9.278, 8.453, 17.227], [4.914, 0.982, 15.887], [1.911, 10.187, 16.022], [2.172, 6.561, 13.004], [1.754, 2.141, 14.85], [5.256, 8.18, 14.771], [10.315, 4.819, 14.176], [5.98, 10.111, 15.224], [5.655, 1.293, 19.028], [5.592, 9.256, 19.04], [3.868, 0.123, 17.082], [2.767, 6.717, 16.771], [5.455, 3.959, 19.015], [2.79, 2.434, 12.216], [6.587, 4.021, 15.004], [1.244, 9.024, 14.503], [3.819, 5.294, 17.173], [6.319, 6.561, 14.77], [0.166, 4.892, 17.086], [5.87, 3.746, 16.811], [7.217, 5.457, 19.833], [7.506, 0.122, 15.979], [0.267, 7.586, 12.293], [3.746, 3.723, 14.307], [3.943, 1.006, 14.353]]}, "structure_after_r2SCAN": {"cell_angstrom": [10.5, 10.5, 30.0], "elements": "Si O O O O O O O O O Si Si O Si O O O O O Si O O Si Si Si O O Si O O O O O Si Si Si Si O O O Si O Si O O Si O Si O O O O O O O Si Si O O Si O Si Si O O Si O O O O O Si Hf Hf O Hf Hf O O O Hf O Hf O O O O O O O O O O O Hf Hf O O O O O O O O O O O Hf O O O Hf O Hf Hf O Hf O O Hf O Hf Hf O O Hf O O Hf O O Hf Hf O Hf O O O Hf O Hf O O Hf O Al Ce O O O O Ce Al Al Ce Ce O Ce O O O O O Al O O O O O O O Ce Al Al O O O", "tags": "010010000000111110100001100110100011110101010110101010110010011000011110111212122212222222211122112221121221121212111212122211122111212111121221111111111111111111111111111111111", "positions_angstrom": [[1.001, 0.464, 6.323], [0.49, 9.047, 10.038], [0.733, 9.462, 5.696], [10.414, 1.648, 5.981], [10.048, 10.251, 12.425], [9.079, 9.995, 8.66], [3.467, 5.588, 7.535], [7.79, 6.24, 5.335], [2.524, 7.428, 5.71], [0.857, 7.606, 7.648], [3.625, 1.691, 6.786], [9.263, 5.832, 5.917], [7.808, 1.085, 12.114], [7.117, 8.161, 11.847], [9.37, 10.23, 15.001], [6.288, 3.452, 11.829], [6.996, 6.434, 11.731], [1.061, 4.887, 7.884], [10.028, 2.471, 12.546], [0.24, 6.236, 8.277], [2.949, 3.075, 7.273], [9.174, 3.035, 8.014], [0.988, 7.881, 6.045], [8.277, 5.754, 10.957], [2.652, 3.936, 11.345], [4.939, 6.402, 5.386], [7.831, 2.153, 5.956], [10.308, 4.051, 12.694], [0.629, 6.39, 9.839], [4.55, 7.909, 7.467], [5.328, 1.431, 10.583], [6.599, 3.22, 8.014], [0.977, 0.293, 7.928], [2.572, 4.368, 8.147], [6.729, 1.996, 11.246], [0.025, 10.401, 9.234], [0.062, 7.645, 10.707], [7.46, 9.113, 10.55], [10.41, 6.859, 5.325], [3.148, 7.77, 11.261], [3.802, 6.824, 6.502], [7.851, 2.268, 10.092], [9.294, 2.764, 6.391], [7.942, 4.864, 9.665], [5.089, 1.95, 6.119], [4.581, 8.281, 10.74], [2.742, 3.948, 9.722], [7.906, 3.385, 8.991], [1.203, 4.454, 11.925], [3.947, 0.714, 8.02], [8.024, 8.333, 13.159], [9.305, 6.053, 7.542], [10.233, 1.086, 10.318], [6.349, 5.993, 7.496], [3.668, 5.08, 11.905], [3.328, 2.216, 13.644], [7.565, 9.588, 8.99], [6.233, 4.165, 5.56], [6.975, 1.42, 16.177], [6.339, 5.727, 5.89], [6.504, 0.295, 8.765], [4.976, 0.463, 9.292], [9.482, 1.113, 11.816], [2.498, 0.951, 5.875], [7.126, 8.416, 7.971], [6.422, 2.822, 6.427], [9.533, 4.225, 5.665], [9.092, 4.86, 11.992], [5.423, 7.258, 9.752], [5.536, 8.512, 12.048], [4.337, 9.637, 9.928], [5.906, 7.376, 8.202], [2.362, 2.61, 20.261], [9.35, 2.56, 20.118], [1.932, 6.137, 15.306], [9.415, 6.739, 23.902], [6.011, 7.666, 20.217], [2.411, 7.994, 22.318], [2.426, 3.901, 18.706], [2.414, 0.019, 22.512], [4.164, 9.406, 22.802], [5.914, 7.994, 22.32], [9.947, 8.849, 13.773], [0.667, 5.59, 24.326], [4.164, 2.783, 24.273], [9.414, 5.267, 22.516], [0.664, 8.029, 24.274], [5.912, 2.743, 22.316], [7.66, 2.782, 24.272], [7.663, 8.032, 24.277], [4.165, 0.342, 24.326], [2.482, 9.423, 18.735], [4.233, 9.129, 20.637], [2.356, 6.548, 18.375], [4.164, 4.154, 22.801], [0.664, 9.404, 22.804], [4.17, 3.86, 20.682], [1.711, 1.267, 17.472], [0.664, 2.781, 24.271], [7.663, 0.342, 24.331], [2.414, 2.744, 22.316], [7.62, 9.145, 20.637], [0.601, 3.936, 20.576], [4.165, 5.592, 24.329], [4.139, 6.652, 20.287], [9.413, 7.994, 22.32], [5.916, 0.018, 22.512], [0.608, -0.011, 18.765], [4.523, 2.482, 16.377], [5.913, 5.268, 22.513], [6.175, 6.018, 18.882], [7.663, 9.404, 22.806], [0.74, 9.198, 20.63], [2.415, 6.739, 23.9], [5.874, 2.364, 20.214], [9.792, 6.832, 18.281], [7.71, -0.156, 18.967], [9.413, 0.018, 22.517], [3.761, 8.004, 16.267], [5.914, 1.489, 23.9], [7.925, 6.614, 20.461], [9.414, 1.49, 23.901], [5.913, 6.739, 23.902], [7.662, 5.593, 24.326], [7.71, 1.374, 20.476], [4.382, -0.262, 18.754], [7.968, 9.182, 16.954], [0.664, 0.342, 24.327], [2.415, 1.491, 23.9], [9.101, 4.28, 18.892], [9.477, 9.193, 18.848], [2.445, 7.897, 20.134], [7.662, 4.155, 22.801], [9.319, 1.188, 18.56], [0.665, 4.155, 22.801], [4.491, 6.778, 13.883], [7.482, 3.866, 20.706], [0.769, 6.625, 20.402], [9.585, 7.776, 20.248], [2.417, 5.269, 22.51], [0.562, 5.242, 18.834], [4.16, 8.033, 24.272], [9.413, 2.743, 22.318], [4.267, 5.101, 19.003], [9.826, 7.274, 15.534], [10.706, 5.718, 15.481], [5.524, 4.894, 13.175], [8.989, 7.174, 10.563], [0.547, 9.288, 16.973], [3.916, 1.366, 19.986], [0.736, 1.444, 20.212], [2.49, 3.198, 16.377], [9.566, 8.24, 17.083], [5.304, 0.924, 15.537], [2.21, 10.055, 15.831], [2.512, 6.889, 13.032], [2.132, 1.7, 14.661], [5.837, 7.81, 15.52], [10.402, 4.603, 14.193], [6.244, 9.873, 14.966], [6.026, 0.941, 18.744], [5.91, 8.879, 18.64], [4.238, 0.013, 16.717], [2.962, 6.527, 16.671], [5.786, 3.621, 18.662], [2.95, 2.482, 12.058], [6.401, 3.456, 14.501], [1.576, 8.855, 14.206], [4.056, 5.124, 16.937], [6.508, 5.897, 15.548], [0.586, 4.67, 16.878], [6.357, 3.715, 16.459], [7.639, 5.159, 19.511], [7.804, -0.058, 15.677], [0.397, 7.51, 12.282], [3.607, 3.716, 14.228], [4.51, 1.179, 13.944]]}, "run_times": ["melt and quench of 2 cells with the learned potential PET-MAD, 64 runs (177 atoms): 2,208 to 4,843 s each on 4 vCPUs (AMD EPYC, Intel Xeon).", "r²SCAN relaxation, 127 runs (177 atoms): 506 to 12,526 s each on 16 vCPUs (AMD EPYC, Intel Xeon).", "HSE06 single point, 4 runs (177 atoms): 598 to 713 s each on 16 vCPUs (AMD EPYC).", "r²SCAN relaxation, with no result as it passed its time limit: 21,604 s on 16 vCPUs (AMD EPYC)."]}